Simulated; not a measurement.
{"formula": "Y2TiVO6", "space_group": "P2_1/c", "property": "Bader charges", "method": {"name": "r²SCAN+U (U = 1.4 eV on Ti and 1 eV on V), with Bader's analysis of the density", "program": "our DFT code", "known_error": "In our tests on over 100 crystals, our DFT code's and VASP's mean charges of an element differed by 0.01 e in the median, and by about 0.3 e at most, in perchlorates, where our DFT code's match a calculation with all the electrons."}, "notes": ["A Bader charge is not an oxidation state: in a salt it's usually smaller, and in an alloy it also counts how the atoms share the space.", "Our own script averages the atoms' charges, and gives any maximum of the density on a bond between two like atoms of a non-metal or metalloid to those atoms.", "The remaining notes are on the crystal's structure and ground state.", "In our tests on oxides, the gap in r²SCAN with a U missed measured ones by 0.5 eV on average, and was about as often too wide as too narrow.", "r²SCAN+U can choose the wrong magnetic order, or give one to a crystal that really has none."], "caution": "The crystal's structure or ground state is in some doubt; see the notes after the results.", "structure": {"cell": {"a": 5.305, "b": 5.648, "c": 9.263, "beta": 124.21}, "sites": [["Y", "4e", 0.2714, 0.0692, 0.7518], ["Ti", "2a", 0, 0, 0], ["V", "2d", 0.5, 0, 0.5], ["O", "4e", 0.1234, 0.0469, 0.242], ["O", "4e", 0.2444, 0.7062, 0.0635], ["O", "4e", 0.3565, 0.1858, 0.0556]], "relaxed_in": "r²SCAN+U (U = 1.4 eV on Ti and 1 eV on V)", "starting_structure": "a calculated one from the Alexandria database"}, "values": {"mean_charges_e": {"Y": 2.22, "Ti": 2.32, "V": 1.58, "O": -1.39}, "mean_basin_volumes_Å3": {"Y": 12.1, "Ti": 6.7, "V": 9.2, "O": 12.4}}, "ground_state": {"method": "r²SCAN+U", "program": "our DFT code", "energy_above_hull_meV_per_atom": 0, "magnetic_order": "antiferromagnetic"}, "notes_on_the_results": {"notes": ["The remaining notes are on the crystal's structure and ground state.", "The lowest calculated mixture of competing phases rests on the fitted energy of V, with which that metal's compounds are usually off by 0.1 eV for each of its atoms, and seldom by over 0.3. Alloys and other metal-rich compounds of V are left out in r²SCAN+U, and one of them might lower the mixture."]}, "run_times": {"this_property": ["Our DFT code, r²SCAN+U single point with Bader charges (20 atoms, 168 k-points, spin-polarised): 43 s on 16 vCPUs (AMD EPYC)."]}}